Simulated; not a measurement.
{"formula": "C4H5LiO2", "space_group": "C2/c", "property": "orbital make-up of the electronic states", "method": {"name": "r²SCAN+rVV10, with Löwdin's projections of the states", "program": "our DFT code", "known_error": "In our tests on 61 crystals, our DFT code and VASP agreed within 0.05 eV on a centre and 1 point on a share nine times in ten, but another choice of orbitals often changes a share by 10 to 60% of itself, and typically moves a centre by 0.1 eV, or by 0.3 for an early metal's d and 0.7 for a metal's p."}, "notes": ["Our DFT code projects the states on free atoms' orbitals, made orthogonal by Löwdin's method, and our own script averages over energy, so counts and shares are approximate.", "A shell's centre is the mean energy of the middle 80% of its filled states, over all its element's atoms, and its marks are the means around their 10% and 90% points. Its count includes its share of the bonds, so a formally empty shell has one too.", "What a shell has below the lowest energy that is counted, as in the 2s bands of N, O and F, is left out, so its count can be short.", "Energies are from the valence-band top, and states are counted down to −12 eV. A shell may have gaps between its marks, so its centre is a mean and needn't be a level. Weight in a distant band can pull a mark far out, and the centre too.", "The shares of the highest filled and the lowest empty state are means over any states that are degenerate with them. Those within 0.3 eV can differ, since a flatter band nearby can outweigh that state.", "The rest of the states lies in shells that aren't named, such as most elements' outer s, or in no orbital, as between the atoms. Most metals' empty p shells aren't projected on, so their neighbours' counts and shares take in part of that weight.", "The remaining notes are on the crystal's structure and ground state.", "The gap in r²SCAN+rVV10 is typically 20 to 30% too narrow, by our tests."], "structure": {"cell": {"a": 21.005, "b": 5.039, "c": 8.522, "beta": 104.27}, "sites": [["Li", "8f", 0.2459, 0.1477, 0.1474], ["H", "8f", 0.0055, 0.2856, 0.1081], ["H", "8f", 0.0564, 0.0002, 0.1263], ["H", "8f", 0.0678, 0.2726, 0.0041], ["H", "8f", 0.1079, 0.4445, 0.7551], ["H", "8f", 0.1359, -0.0057, 0.3925], ["C", "8f", 0.0557, 0.2162, 0.1173], ["C", "8f", 0.1025, 0.3406, 0.2569], ["C", "8f", 0.1386, 0.2088, 0.3841], ["C", "8f", 0.1839, 0.3442, 0.5214], ["O", "8f", 0.1966, 0.4125, 0.0088], ["O", "8f", 0.2082, 0.2066, 0.6466]], "relaxed_in": "r²SCAN+rVV10", "starting_structure": "a measured one from the Crystallography Open Database"}, "values": {"filled_shells": {"H 1s": {"electrons_per_atom": 0.7, "centre_eV": -4.59, "lower_mark_eV": -8.4, "upper_mark_eV": -2.4}, "C 2p": {"electrons_per_atom": 2.7, "centre_eV": -4.27, "lower_mark_eV": -7.7, "upper_mark_eV": -0.7}, "O 2p": {"electrons_per_atom": 4.8, "centre_eV": -2.67, "lower_mark_eV": -6.4, "upper_mark_eV": -0.4}}, "shares_within_0.3_eV_of_the_valence_band_top_percent": {"C 2p": 59, "O 2p": 35, "H 1s": 5, "the rest": 1}, "shares_within_0.3_eV_of_the_conduction_band_bottom_percent": {"C 2p": 73, "O 2p": 16, "H 1s": 5, "the rest": 6}, "shares_of_the_highest_filled_state_percent": {"C 2p": 67, "O 2p": 27, "H 1s": 5, "the rest": 1}, "shares_of_the_lowest_empty_state_percent": {"C 2p": 73, "O 2p": 15, "H 1s": 5, "the rest": 7}}, "ground_state": {"method": "r²SCAN+rVV10", "program": "our DFT code", "energy_above_hull_meV_per_atom": 129, "magnetic_order": "none"}, "notes_on_the_results": {"notes": ["The remaining notes are on the crystal's structure and ground state.", "Its volume ends 8% smaller than in the measured structure from which it began. The calculation leaves out thermal and zero-point expansion."]}, "run_times": {"this_property": ["Our DFT code, r²SCAN+rVV10 single point with density of states (48 atoms, 75 k-points, 1,008-point k-mesh for the density of states): 81 s on 16 vCPUs (AMD EPYC)."]}}